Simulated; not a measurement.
{"formula": "K3LiMo2O8", "space_group": "P-3m1", "property": "effective masses", "method": {"name": "r²SCAN without spin–orbit coupling or phonons, as the bare bands' conductivity masses, averaged over each edge's carriers at 300 K", "program": "The DFT code and BoltzTraP2 26.3.1"}, "notes": ["A carrier's mass is the harmonic mean over directions.", "The distance to the next band is the least at one k-point, among the states within 0.1 eV of the edge.", "Coordinates of k are in the reciprocal axes of the conventional cell.", "The remaining notes are on the crystal's structure and ground state.", "In a wide-gap oxide of Ti, V, Nb, Ta, Mo or W, the gap in r²SCAN is typically 0 to 15% below the measured edge of absorption, by our tests."], "caution": "Some of these results are doubtful; see the notes after them.", "structure": {"cell": {"a": 5.85, "c": 7.508}, "sites": [["K", "1a", 0, 0, 0], ["K", "2d", "1/3", "2/3", 0.3473], ["Li", "1b", 0, 0, 0.5], ["Mo", "2d", "1/3", "2/3", 0.7754], ["O", "2d", "1/3", "2/3", 0.0095], ["O", "6i", 0.1708, 0.8292, 0.6877]], "relaxed_in": "r²SCAN", "starting_structure": "a calculated one from the Alexandria database"}, "values": {"electron_mass_mₑ": 7.4, "electron_masses_by_direction_mₑ": {"in the ab plane": 6.0, "along c": 14}, "electron_density_of_states_mass_mₑ": 17, "effective_density_of_conduction_states_at_300_K_per_cm3": 1.8e+21, "conduction_bottom_at": "near k = (0.39, 0, 0.28)", "distance_to_the_next_conduction_band_eV": 0.0, "hole_mass_mₑ": 4.7, "hole_masses_by_direction_mₑ": {"in the ab plane": 3.5, "along c": 16}, "hole_density_of_states_mass_mₑ": 9.3, "effective_density_of_valence_states_at_300_K_per_cm3": 7.2e+20, "valence_top_at": "Γ", "distance_to_the_next_valence_band_eV": 0.02}, "ground_state": {"method": "r²SCAN", "program": "dft", "energy_above_hull_meV_per_atom": 26, "magnetic_order": "none"}, "notes_on_the_results": {"on_the_method": {"known_error": "We have no test on bands as narrow as its electrons' and holes', whose masses depend strongly on the functional, and whose real carriers often hop as small polarons."}}, "run_times": {"this_property": ["r²SCAN single point with band energies, 2 runs (14 atoms, 48 k-points): 7 s (bands at 2 k-points) and 15 s (bands at 38 k-points) on 4 vCPUs (Intel Xeon).", "r²SCAN single point with band energies, 4 runs (14 atoms, 48 k-points): from 9 s (bands at 229 k-points) to 15 s (bands at 320 k-points) on 16 vCPUs (Intel Xeon), summing to 47 s.", "BoltzTraP2, band interpolation and Boltzmann transport (14 atoms, 11 bands, 491 irreducible k-points): 6 s on 4 vCPUs (AMD EPYC).", "Together these used 14 vCPU-minutes."]}}